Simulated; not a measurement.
{"formula": "Eu2Pt2O7", "space_group": "Fd-3m", "property": "Mössbauer parameters", "of": {"nucleus": "151Eu"}, "method": {"name": "r²SCAN", "program": "dft", "known_error": "In our tests its isomer shifts missed 26 measured ones by 1.3 mm/s on average, of a range of 14."}, "notes": ["The parameters are for atoms at rest. Velocities are for the γ ray of 21.54 keV. The coupling is eQVzz, for the ground level's tabulated quadrupole moment Q of +903 mb (Stone, IAEA, INDC(NDS)-0833, 2021).", "The isomer shift is against EuF₃, from the density at the nucleus by a straight line that is fitted to the measured shifts of 26 sites. It spreads the shifts of Eu(II) about half as widely again as they are measured. For Eu(III) it has held only in oxides and a fluoride. Beside Cl and Br, r²SCAN left that ion partly divalent, and its shift 4 mm/s too low. We haven't compared this nucleus's calculated couplings with measured ones.", "Spin–orbit coupling is left out, which can move the gradients at and beside Eu and Pt. In our tests it moved some heavy elements' by next to nothing, and Bi's in Bi₂Se₃ by over half.", "The gradients are those of the magnetic state, whose order, uneven filling of the orbitals or slight distortion can give a site a gradient or an asymmetry that the structure's symmetry forbids.", "In a metal, Eu that is really trivalent or of intermediate valence can come out too nearly divalent, with a shift that is several mm/s too low.", "The line was fitted to shifts from −13.6 to +0.8 mm/s, so one outside that range may be further off.", "The remaining notes are on the crystal's structure and ground state.", "r²SCAN can make the volume of a compound of divalent Eu 5% too small. It also binds trivalent Eu too weakly, by about 0.6 eV for each Eu atom beyond its usual error, in our test against measurement.", "r²SCAN can choose the wrong magnetic order in a metal."], "caution": "The crystal's structure or ground state is in some doubt; see the notes after the results.", "values": {"sites": {"Eu": {"isomer_shift_mm_per_s": 1.6, "quadrupole_coupling_mm_per_s": null}}}, "structure": {"origin_choice": 2, "cell": {"a": 10.303}, "sites": [["Eu", "16c", 0, 0, 0], ["Pt", "16d", 0.5, 0.5, 0.5], ["O", "8a", 0.125, 0.125, 0.125], ["O", "48f", 0.4138, 0.125, 0.125]], "relaxed_in": "r²SCAN", "starting_structure": "a calculated one from the Materials Project"}, "ground_state": {"method": "r²SCAN", "program": "dft", "energy_above_hull_meV_per_atom": 0, "magnetic_order": "ferromagnetic"}, "notes_on_the_results": {"notes": ["At Eu the calculation gives a quadrupole coupling eQVzz of −16.73 mm/s, from Vzz = −13.3 along ⟨111⟩ (towards a neighbouring O) and η = 0, with Vzz in 10²¹ V/m².", "No quadrupole coupling is given as a value, since the f shell isn't half full, and this calculation can't be relied on for which of its orbitals are filled.", "No hyperfine field is given, since in our tests at Eu and Gd its contact part was 3 to 8 times the whole measured field.", "The remaining notes are on the crystal's structure and ground state.", "Its Eu has a moment of about 6 μB, which marks it as trivalent, or nearly so. The real trivalent ion has no moment in its ground state, since its orbital moment, which is left out here, cancels its spin. r²SCAN also puts its one empty majority-spin 4f level at or just above the Fermi level, which closes any real gap or makes it far too narrow.", "r²SCAN puts europium's filled 4f states too high, which often closes a gap, and then makes its magnetic order unreliable. In that functional the crystal's electrons nearly fill whole bands, so the real one may well be a semiconductor."]}, "run_times": {"this_property": ["r²SCAN single point with electric field gradients, 2 runs (22 atoms, spin-polarised): 25 s (7×7×7 k-mesh) and 43 s (9×9×9 k-mesh) on 16 vCPUs (AMD EPYC)."]}}